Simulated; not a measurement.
{"formula": "AgGaTe2", "space_group": "P2_1/c", "property": "band gap", "method": {"name": "HSE06, without phonons or spin–orbit coupling, but for the values that name the coupling", "program": "dft", "known_error": "In our tests on 80 compounds of Cu or Ag, HSE06 missed the measured gap by 0.35 eV on average, and was usually too narrow."}, "notes": ["The change that spin–orbit coupling makes to the gap is from HSE06 made self-consistent with it.", "Coordinates of k are in the reciprocal axes of the conventional cell."], "structure": {"cell": {"a": 8.365, "b": 8.196, "c": 7.517, "beta": 114.28}, "sites": [["Ag", "4e", 0.1181, 0.1088, 0.4298], ["Ga", "4e", 0.336, 0.6303, 0.5051], ["Te", "4e", 0.1596, 0.6601, 0.7262], ["Te", "4e", 0.3204, 0.1494, 0.8279]], "relaxed_in": "r²SCAN+rVV10", "starting_structure": "a calculated one from the Open Quantum Materials Database"}, "values": {"band_gap_eV": 1.3, "gap_type": "indirect", "valence_top_at": "zone-boundary point k = (0.5, 0, 0)", "conduction_bottom_at": "Γ", "least_direct_gap_eV": 1.33, "least_direct_gap_at": "Γ", "band_gap_with_spin_orbit_eV": 1.14, "gap_type_with_spin_orbit": "direct, or nearly so", "least_direct_gap_with_spin_orbit_eV": 1.14}, "measured": ["Measured on AgGaTe2 (chalcopyrite, I-42d): band gap 1.32 eV (298 K, direct).", "Measured on AgGaTe2 (I-42d): band gap 1.32 eV."], "ground_state": {"method": "r²SCAN+rVV10", "program": "dft", "energy_above_hull_meV_per_atom": 44, "band_gap_eV": 0.87, "band_gap_with_spin_orbit_eV": 0.78, "magnetic_order": "none"}, "notes_on_the_results": {"notes": ["The remaining notes are on the crystal's structure and ground state.", "The crystal lies 44 meV per atom above another structure of this formula, a measured one (COD 1509354) in space group I-42d."]}, "run_times": {"this_property": ["HSE06 single point with band energies (16 atoms, 32 k-points, bands at 6 k-points): 31 s on 32 vCPUs (AMD EPYC).", "HSE06 single point with band energies (16 atoms, 12 k-points, bands at 1 k-point): 17 s on 16 vCPUs (AMD EPYC).", "HSE06 single point (16 atoms, 32 k-points): 35 s on 32 vCPUs (AMD EPYC).", "HSE06+SOC single point with band energies (16 atoms, 12 k-points, bands at 1 k-point): 81 s on 32 vCPUs (AMD EPYC).", "Together these used 83 vCPU-minutes."]}}